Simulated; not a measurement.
{"formula": "Y8BTe4Se3", "space_group": "R-3m", "property": "Bader charges", "method": {"name": "r²SCAN+rVV10, with Bader's analysis of the density", "program": "our DFT code", "known_error": "In our tests on over 100 crystals, our DFT code's and VASP's mean charges of an element differed by 0.01 e in the median, and by about 0.3 e at most, in perchlorates, where our DFT code's match a calculation with all the electrons."}, "notes": ["Sites are numbered by element in the order of the structure's list, and are given only where an element's atoms differ by 0.05 e or more.", "A Bader charge is not an oxidation state: in a salt it's usually smaller, and in an alloy it also counts how the atoms share the space.", "Our own script averages the atoms' charges, and gives any maximum of the density on a bond between two like atoms of a non-metal or metalloid to those atoms.", "Electrons between the atoms, as in an electride, count as an atom's unless the density has a maximum there.", "The values leave out spin–orbit coupling."], "structure": {"cell": {"a": 8.275, "c": 20.935}, "sites": [["Y", "6c", 0, 0, 0.2598], ["Y", "18h", 0.152, 0.848, 0.0692], ["B", "3a", 0, 0, 0], ["Te", "3b", 0, 0, 0.5], ["Te", "9d", 0.5, 0, 0.5], ["Se", "9e", 0.5, 0, 0]], "relaxed_in": "r²SCAN+rVV10", "starting_structure": "a calculated one from the Alexandria database"}, "values": {"mean_charges_e": {"Y": 1.68, "B": -2.63, "Te": -1.45, "Se": -1.66}, "charges_of_unlike_sites_e": {"Te1": -1.37, "Te2": -1.48}, "mean_basin_volumes_Å3": {"Y": 16.5, "B": 27.1, "Te": 39.8, "Se": 31.9}}, "ground_state": {"method": "r²SCAN+rVV10", "program": "our DFT code", "energy_above_hull_meV_per_atom": 5, "magnetic_order": "none"}, "run_times": {"this_property": ["Our DFT code, r²SCAN+rVV10 single point with Bader charges (16 atoms, 8×8×8 k-mesh): 23 s on 16 vCPUs (AMD EPYC)."]}}